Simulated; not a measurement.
{"formula": "LaMnNi3Al", "space_group": "P-6m2", "property": "optical response and colour of a metal", "method": {"name": "r²SCAN", "program": "dft", "known_error": "In our tests on 21 metals, its reflectance near 633 nm missed the measured one by 4 percentage points in the median, but by 19 to 28 in copper, TiN and AuAl₂, and in an earlier test by 38 in VN."}, "notes": ["The spectrum is that of independent particles, without local fields or spin–orbit coupling. The free electrons' damping isn't calculated, but taken as 0.1 eV. The transitions between bands are smeared by 0.1 eV, and their lifetimes, which would smooth peaks and dips, are left out.", "A reflectance is a flat surface's at normal incidence, and the colour is that of its mirror reflection in daylight. They and ε are means over polarisations. The film is free-standing and has that mean ε, and the sunlight is AM1.5G. The sphere is far smaller than the wavelength, and a value for a range is a mean over photon energy.", "These are the figures of the magnetic order that is given, and can change much with that order. The plasma energy and colour can be far off if the moments are false. r²SCAN misplaces the f levels of La, so the transitions from or to them are unreliable.", "The lowest plasmon is taken as the first energy at which ε₁ rises through zero with an ε₂ under 2, or under 5 if that zero is sharp. The strongest peak of energy loss can lie far higher. Over 8 eV ε₁ often grazes zero, so the plasmon can be many eV wide, and another zero could have counted. Its energy hasn't been tested against measurement.", "The remaining notes are on the crystal's structure and ground state.", "r²SCAN can give a metal moments that are too large, or that the real one lacks, and can choose the wrong order."], "structure": {"cell": {"a": 5.295, "c": 3.86}, "sites": [["La", "1a", 0, 0, 0], ["Mn", "1c", "1/3", "2/3", 0], ["Ni", "3k", 0.5009, 0.4991, 0.5], ["Al", "1e", "2/3", "1/3", 0]], "relaxed_in": "r²SCAN", "starting_structure": "a calculated one from the Materials Project"}, "values": {"unscreened_plasma_energy_of_free_electrons_eV": 4.1, "least_unscreened_plasma_energy_over_polarisations_eV": 3.17, "polarisation_of_plasmon_and_onset": "along c", "lowest_plasmon_eV": 12.52, "interband_onset_eV": null, "reflectance_percent": {"450 nm": 50, "550 nm": 52, "633 nm": 56, "650 nm": 56}, "permittivity_at_633_nm": {"ε1": -2.7, "ε2": 19}, "interband_ε2": {"0.5 eV": 81, "0.75 eV": 48, "1 eV": 35, "1.25 eV": 24, "1.5 eV": 23, "2 eV": 18, "3 eV": 13, "5 eV": 6.9}, "plasmonic_quality_−ε1/ε2_at_633_nm": 0.14, "colour_CIELAB": {"L*": 78, "a*": 2, "b*": 2, "C*": 3}, "sunlight_absorbed_by_an_opaque_piece_percent": 41, "daylight_through_a_10_nm_film_percent": 27, "width_of_hyperbolic_range_eV": 0.0, "absorption_of_a_small_sphere_in_water_um2_per_um3": {"400 to 700 nm": 16, "700 to 1350 nm": 5.5}, "mean_interband_ε2_from_800_to_2500_nm": 39}, "ground_state": {"method": "r²SCAN", "program": "dft", "energy_above_hull_meV_per_atom": 58, "magnetic_order": "ferromagnetic"}, "notes_on_the_results": {"notes": ["The free electrons' plasma energy is 4.10 eV (3.2 across c and 5.5 along c). The plasmon is given for light polarised along c, where the crystal conducts best. With the transitions between bands, the lowest plasmon lies at 12.52 eV, where that polarisation's ε₁ rises through zero and ε₂, with the free electrons' part, is 1.2.", "Up to 8 eV, the mean ε₂ of the transitions between bands has a local peak of 83 at 0.4 eV. For light polarised along c, the ε₂ of the transitions between bands is already over 1 at 0.3 eV, the lowest energy that is looked at, so no onset is given. A clear window, in which it stays under 1 just above the plasmon, is looked for only where the plasmon lies under 5 eV.", "At 633 nm, depending on the polarisation, it reflects 54% across c and 60% along c, a contrast of 6 points.", "The absorption of a small sphere of it in water has no strong, clear peak between 0.5 and 5 eV, but rises to 76 μm² per μm³ by 5 eV. The sphere's plasmon needs ε₁ near −3.5 and a small ε₂.", "From 2.25 eV to 2.90 eV, ε₁ is negative for one polarisation and positive for another, and that is the widest of several such stretches. But to count as hyperbolic it has to be larger in size than ε₂ in both, and no such range is 0.05 eV wide. Within that stretch it comes nearest at 2.40 eV, where ε is 1.1 + 16i across c and −4.7 + 15i along c."]}, "run_times": {"this_property": ["r²SCAN single point with independent-particle optics (6 atoms, 1,872 k-points, 106 bands, k·p interpolation between the k-points, spin-polarised): 3.5 min on 4 vCPUs (AMD EPYC)."]}}